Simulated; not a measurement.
{"series": "HfO2 with 4 Ce on cation sites, in a cell of 32 formula units, as a (001) film", "what_changes": "the strain", "about": "These values are gathered from the members' own records, and the series may have further members that aren't given here. A pair of members is compared in the methods that have both. The methods disagree on it if two put it in opposite orders, each by more than any stated margin, and it's otherwise too close to tell if one is within that margin. Signs are counted likewise. A percentage is null where the mean size is within the margin. Agreement between methods doesn't show that they're right.", "quantities": [{"quantity": "the monoclinic (P2₁/c) phase's energy over that of the polar phase in the film's named orientation, in meV per formula unit", "methods_and_checks": ["DFT, from structures that the learned potential PET-MAD proposed. Each semilocal functional has its own relaxations, and any other method is a single point on those of r²SCAN+rVV10. A film is a bulk cell, strained from its own composition's stress-free polar phase. This phase takes its lowest orientation on that plane in r²SCAN+rVV10, while the polar one that it's set against isn't turned. The other methods mostly keep that orientation, which needn't be their lowest. The nearest checks against measurements follow, for r²SCAN+rVV10. The tetragonal phase's energy over the monoclinic's at 0 K, against the heats of that change in hot HfO2 and ZrO2: 28% too high on 2 values (mark 30%); the change is 98% off. This missed our marks. Whether the dopants with which one lab found a high remanent polarisation (Y, La, Sr, Ba, Nd, Sm and Er) favour polar over monoclinic HfO2, at 6.25%, more than those with a low one (Al, Ga, In, Mg, Co and Ni): 42 of 42 pairs go the right way. This met our marks. The order within either group wasn't tested. Which way HfO2's phases move with more Y, Sr, Ba, Mg or Ce, against experiment: 5 of 6 go the right way. This met our marks. The wrong one is Mg's."], "members": [{"member": "-2%", "note": "Its own record lists a doubt. The cell that is listed as the monoclinic phase is strongly distorted, and lies 38% of the way to the tetragonal phase.", "r²SCAN": -19.8, "PBEsol": -16.1, "HSE06": -34.0}, {"member": "0%", "r²SCAN+rVV10": -6.8, "r²SCAN": -21.7, "PBEsol": -24.1, "LDA": -11.4, "HSE06": -30.4}, {"member": "2%", "r²SCAN+rVV10": -47.4, "r²SCAN": -65.1, "PBEsol": -64.7, "LDA": -52.2, "HSE06": -72.8}]}, {"quantity": "the tetragonal (P4₂/nmc) phase's energy over that of the polar phase in the film's named orientation, in meV per formula unit", "methods_and_checks": ["DFT, from structures that the learned potential PET-MAD proposed. Each semilocal functional has its own relaxations, and any other method is a single point on those of r²SCAN+rVV10. A film is a bulk cell, strained from its own composition's stress-free polar phase. This phase takes its lowest orientation on that plane in r²SCAN+rVV10, while the polar one that it's set against isn't turned. The other methods mostly keep that orientation, which needn't be their lowest. The nearest checks against measurements follow, for r²SCAN+rVV10. The tetragonal phase's energy over the monoclinic's at 0 K, against the heats of that change in hot HfO2 and ZrO2: 28% too high on 2 values (mark 30%); the change is 98% off. This missed our marks. Whether the dopants with which one lab found a high remanent polarisation (Y, La, Sr, Ba, Nd, Sm and Er) favour polar over monoclinic HfO2, at 6.25%, more than those with a low one (Al, Ga, In, Mg, Co and Ni): 42 of 42 pairs go the right way. This met our marks. The order within either group wasn't tested. Which way HfO2's phases move with more Y, Sr, Ba, Mg or Ce, against experiment: 5 of 6 go the right way. This met our marks. The wrong one is Mg's."], "members": [{"member": "-2%", "note": "Its own record lists a doubt. The cell that is listed as tetragonal is so only on average. It has distorted with the cell's own period, and only 36% of the Hf and Zr that could have eight bonds keep them. An undistorted tetragonal phase would lie higher.", "r²SCAN+rVV10": 40.0, "r²SCAN": 37.1, "PBEsol": 32.4, "LDA": 26.7, "HSE06": 30.4}, {"member": "0%", "note": "Its own record lists a doubt. The cell that is listed as tetragonal is so only on average. It has distorted with the cell's own period, and only 36% of the Hf and Zr that could have eight bonds keep them. An undistorted tetragonal phase would lie higher.", "r²SCAN+rVV10": 53.5, "r²SCAN": 52.9, "PBEsol": 47.0, "LDA": 43.4, "HSE06": 52.1}, {"member": "2%", "note": "Its own record lists a doubt. The cell that is listed as tetragonal is so only on average. It has distorted with the cell's own period, and only 0% of the Hf and Zr that could have eight bonds keep them. An undistorted tetragonal phase would lie higher.", "r²SCAN+rVV10": 6.8, "r²SCAN": -9.6, "PBEsol": -11.9, "LDA": 2.6, "HSE06": -15.6}], "agreement": {"margin": 2.0, "all methods": {"on_each_member's_sign": {"agree": 2, "disagree": 1}, "on_each_pair's_order": {"agree": 3, "disagree": 0}}, "r²SCAN against r²SCAN+rVV10": {"on_each_member's_sign": {"agree": 2, "disagree": 1}, "on_each_pair's_order": {"agree": 3, "disagree": 0}, "mean_difference": -6.63, "mean_absolute_difference_as_percent_of_the_mean_size": 19.8, "mean_absolute_difference_in_changes_between_members_as_percent_of_their_mean_size": 33.8}, "PBEsol against r²SCAN+rVV10": {"on_each_member's_sign": {"agree": 2, "disagree": 1}, "on_each_pair's_order": {"agree": 3, "disagree": 0}, "mean_difference": -10.9, "mean_absolute_difference_as_percent_of_the_mean_size": 32.7, "mean_absolute_difference_in_changes_between_members_as_percent_of_their_mean_size": 26.1}, "LDA against r²SCAN+rVV10": {"on_each_member's_sign": {"agree": 3, "disagree": 0}, "on_each_pair's_order": {"agree": 3, "disagree": 0}, "mean_difference": -9.2, "mean_absolute_difference_as_percent_of_the_mean_size": 27.5, "mean_absolute_difference_in_changes_between_members_as_percent_of_their_mean_size": 19.5}, "HSE06 against r²SCAN+rVV10": {"on_each_member's_sign": {"agree": 2, "disagree": 1}, "on_each_pair's_order": {"agree": 3, "disagree": 0}, "mean_difference": -11.1, "mean_absolute_difference_as_percent_of_the_mean_size": 33.3, "mean_absolute_difference_in_changes_between_members_as_percent_of_their_mean_size": 45.0}}}, {"quantity": "the best-oriented polar phase's energy over that of the polar phase in the film's named orientation, in meV per formula unit", "methods_and_checks": ["DFT, from structures that the learned potential PET-MAD proposed. Each semilocal functional has its own relaxations, and any other method is a single point on those of r²SCAN+rVV10. A film is a bulk cell, strained from its own composition's stress-free polar phase. This phase takes its lowest orientation on that plane in r²SCAN+rVV10, while the polar one that it's set against isn't turned. The other methods mostly keep that orientation, which needn't be their lowest. The nearest checks against measurements follow, for r²SCAN+rVV10. The tetragonal phase's energy over the monoclinic's at 0 K, against the heats of that change in hot HfO2 and ZrO2: 28% too high on 2 values (mark 30%); the change is 98% off. This missed our marks. Whether the dopants with which one lab found a high remanent polarisation (Y, La, Sr, Ba, Nd, Sm and Er) favour polar over monoclinic HfO2, at 6.25%, more than those with a low one (Al, Ga, In, Mg, Co and Ni): 42 of 42 pairs go the right way. This met our marks. The order within either group wasn't tested. Which way HfO2's phases move with more Y, Sr, Ba, Mg or Ce, against experiment: 5 of 6 go the right way. This met our marks. The wrong one is Mg's."], "members": [{"member": "-2%", "r²SCAN+rVV10": -24.6, "r²SCAN": -23.6, "PBEsol": -23.7, "LDA": -24.9, "HSE06": -31.6}, {"member": "0%", "r²SCAN+rVV10": 0.0, "r²SCAN": 0.0, "PBEsol": 0.0, "LDA": 0.0, "HSE06": 0.0}, {"member": "2%", "r²SCAN+rVV10": -13.7, "r²SCAN": -14.0, "PBEsol": -12.6, "LDA": -12.4, "HSE06": -11.5}], "agreement": {"margin": 2.0, "all methods": {"on_each_member's_sign": {"agree": 2, "disagree": 0, "too_close_to_tell": 1}, "on_each_pair's_order": {"agree": 3, "disagree": 0}}, "r²SCAN against r²SCAN+rVV10": {"on_each_member's_sign": {"agree": 2, "disagree": 0, "too_close_to_tell": 1}, "on_each_pair's_order": {"agree": 3, "disagree": 0}, "mean_difference": 0.233, "mean_absolute_difference_as_percent_of_the_mean_size": 3.4, "mean_absolute_difference_in_changes_between_members_as_percent_of_their_mean_size": 5.3}, "PBEsol against r²SCAN+rVV10": {"on_each_member's_sign": {"agree": 2, "disagree": 0, "too_close_to_tell": 1}, "on_each_pair's_order": {"agree": 3, "disagree": 0}, "mean_difference": 0.667, "mean_absolute_difference_as_percent_of_the_mean_size": 5.2, "mean_absolute_difference_in_changes_between_members_as_percent_of_their_mean_size": 4.5}, "LDA against r²SCAN+rVV10": {"on_each_member's_sign": {"agree": 2, "disagree": 0, "too_close_to_tell": 1}, "on_each_pair's_order": {"agree": 3, "disagree": 0}, "mean_difference": 0.333, "mean_absolute_difference_as_percent_of_the_mean_size": 4.2, "mean_absolute_difference_in_changes_between_members_as_percent_of_their_mean_size": 6.5}, "HSE06 against r²SCAN+rVV10": {"on_each_member's_sign": {"agree": 2, "disagree": 0, "too_close_to_tell": 1}, "on_each_pair's_order": {"agree": 3, "disagree": 0}, "mean_difference": -1.6, "mean_absolute_difference_as_percent_of_the_mean_size": 24.0, "mean_absolute_difference_in_changes_between_members_as_percent_of_their_mean_size": 37.4}}}, {"quantity": "the polar phase's gap, in eV", "methods_and_checks": ["DFT, from structures that the learned potential PET-MAD proposed. Each semilocal functional has its own relaxations, and any other method is a single point on those of r²SCAN+rVV10. A film is a bulk cell, strained from its own composition's stress-free polar phase. The gap counts a defect's level. The nearest checks against measurements follow. The HSE06 gap, against a film of Hf0.5Zr0.5O2: 6% too high on 1 value (mark 10%). This met our marks."], "members": [{"member": "-2%", "r²SCAN+rVV10": 2.4, "r²SCAN": 2.36, "PBEsol": 2.11, "LDA": 2.16, "HSE06": 4.02}, {"member": "0%", "r²SCAN+rVV10": 2.3, "r²SCAN": 2.26, "PBEsol": 2.02, "LDA": 2.08, "HSE06": 3.89}, {"member": "2%", "r²SCAN+rVV10": 2.19, "r²SCAN": 2.16, "PBEsol": 1.92, "LDA": 1.97, "HSE06": 3.74}], "agreement": {"margin": 0.03, "all methods": {"on_each_member's_sign": {"agree": 3, "disagree": 0}, "on_each_pair's_order": {"agree": 3, "disagree": 0}}, "r²SCAN against r²SCAN+rVV10": {"on_each_member's_sign": {"agree": 3, "disagree": 0}, "on_each_pair's_order": {"agree": 3, "disagree": 0}, "mean_difference": -0.0367, "mean_absolute_difference_as_percent_of_the_mean_size": 1.6, "mean_absolute_difference_in_changes_between_members_as_percent_of_their_mean_size": 4.8}, "PBEsol against r²SCAN+rVV10": {"on_each_member's_sign": {"agree": 3, "disagree": 0}, "on_each_pair's_order": {"agree": 3, "disagree": 0}, "mean_difference": -0.28, "mean_absolute_difference_as_percent_of_the_mean_size": 12.2, "mean_absolute_difference_in_changes_between_members_as_percent_of_their_mean_size": 9.5}, "LDA against r²SCAN+rVV10": {"on_each_member's_sign": {"agree": 3, "disagree": 0}, "on_each_pair's_order": {"agree": 3, "disagree": 0}, "mean_difference": -0.227, "mean_absolute_difference_as_percent_of_the_mean_size": 9.9, "mean_absolute_difference_in_changes_between_members_as_percent_of_their_mean_size": 9.5}, "HSE06 against r²SCAN+rVV10": {"on_each_member's_sign": {"agree": 3, "disagree": 0}, "on_each_pair's_order": {"agree": 3, "disagree": 0}, "mean_difference": 1.59, "mean_absolute_difference_as_percent_of_the_mean_size": 69.1, "mean_absolute_difference_in_changes_between_members_as_percent_of_their_mean_size": 33.3}}}, {"quantity": "the barrier to uniform reversal by the tetragonal structure, in meV per formula unit", "methods_and_checks": ["DFT, from structures that the learned potential PET-MAD proposed. Each semilocal functional has its own relaxations, and any other method is a single point on those of r²SCAN+rVV10. A film is a bulk cell, strained from its own composition's stress-free polar phase. A barrier is its top over the starting state, so it leaves out the larger climb from any lower structure on the way. Barriers have no measured values. The nearest checks against measurements follow, for r²SCAN+rVV10. The steepest slope of a uniform reversal's energy against its polarisation, on the route where it's least, against the coercive fields along c of (111) HfO2 films with Ce, Y or Zr: 7.7 times as large on 5 values (mark 50%). This missed our marks. Films switch by nuclei and moving walls."], "members": [{"member": "-2%", "r²SCAN+rVV10": 61.3, "r²SCAN": 62.7, "PBEsol": 52.1, "LDA": 46.4, "HSE06": 53.8}, {"member": "0%", "r²SCAN+rVV10": 62.7, "r²SCAN": 63.1, "PBEsol": 56.0, "LDA": 52.4, "HSE06": 58.7}, {"member": "2%", "note": "No value, for a reason that its own record gives."}], "agreement": {"margin": 2.0, "all methods": {"on_each_member's_sign": {"agree": 2, "disagree": 0}, "on_each_pair's_order": {"agree": 0, "disagree": 0, "too_close_to_tell": 1}}, "r²SCAN against r²SCAN+rVV10": {"on_each_member's_sign": {"agree": 2, "disagree": 0}, "on_each_pair's_order": {"agree": 0, "disagree": 0, "too_close_to_tell": 1}, "mean_difference": 0.9, "mean_absolute_difference_as_percent_of_the_mean_size": 1.5, "mean_absolute_difference_in_changes_between_members_as_percent_of_their_mean_size": null}, "PBEsol against r²SCAN+rVV10": {"on_each_member's_sign": {"agree": 2, "disagree": 0}, "on_each_pair's_order": {"agree": 0, "disagree": 0, "too_close_to_tell": 1}, "mean_difference": -7.95, "mean_absolute_difference_as_percent_of_the_mean_size": 12.8, "mean_absolute_difference_in_changes_between_members_as_percent_of_their_mean_size": null}, "LDA against r²SCAN+rVV10": {"on_each_member's_sign": {"agree": 2, "disagree": 0}, "on_each_pair's_order": {"agree": 0, "disagree": 0, "too_close_to_tell": 1}, "mean_difference": -12.6, "mean_absolute_difference_as_percent_of_the_mean_size": 20.3, "mean_absolute_difference_in_changes_between_members_as_percent_of_their_mean_size": null}, "HSE06 against r²SCAN+rVV10": {"on_each_member's_sign": {"agree": 2, "disagree": 0}, "on_each_pair's_order": {"agree": 0, "disagree": 0, "too_close_to_tell": 1}, "mean_difference": -5.75, "mean_absolute_difference_as_percent_of_the_mean_size": 9.3, "mean_absolute_difference_in_changes_between_members_as_percent_of_their_mean_size": null}}}, {"quantity": "the barrier to uniform reversal across the cation planes, in meV per formula unit", "methods_and_checks": ["DFT, from structures that the learned potential PET-MAD proposed. Each semilocal functional has its own relaxations, and any other method is a single point on those of r²SCAN+rVV10. A film is a bulk cell, strained from its own composition's stress-free polar phase. A barrier is its top over the starting state, so it leaves out the larger climb from any lower structure on the way. Barriers have no measured values. The nearest checks against measurements follow, for r²SCAN+rVV10. The steepest slope of a uniform reversal's energy against its polarisation, on the route where it's least, against the coercive fields along c of (111) HfO2 films with Ce, Y or Zr: 7.7 times as large on 5 values (mark 50%). This missed our marks. Films switch by nuclei and moving walls."], "members": [{"member": "-2%", "note": "Its own record lists a doubt. In PBEsol the band across the cation planes settled on another way than in r²SCAN+rVV10, so its top (147.4 meV per formula unit) isn't counted as this route's barrier. In LDA the band across the cation planes settled on another way than in r²SCAN+rVV10, so its top (148.0 meV per formula unit) isn't counted as this route's barrier.", "r²SCAN+rVV10": 147.0, "r²SCAN": 158.1, "HSE06": 167.6}, {"member": "0%", "r²SCAN+rVV10": 164.0, "r²SCAN": 177.2, "PBEsol": 166.1, "LDA": 163.8, "HSE06": 193.6}, {"member": "2%", "r²SCAN+rVV10": 166.5, "r²SCAN": 186.6, "PBEsol": 167.8, "LDA": 156.8, "HSE06": 204.8}], "agreement": {"margin": 2.0, "all methods": {"on_each_member's_sign": {"agree": 3, "disagree": 0}, "on_each_pair's_order": {"agree": 2, "disagree": 1}}, "r²SCAN against r²SCAN+rVV10": {"on_each_member's_sign": {"agree": 3, "disagree": 0}, "on_each_pair's_order": {"agree": 3, "disagree": 0}, "mean_difference": 14.8, "mean_absolute_difference_as_percent_of_the_mean_size": 9.3, "mean_absolute_difference_in_changes_between_members_as_percent_of_their_mean_size": 46.2}, "HSE06 against r²SCAN+rVV10": {"on_each_member's_sign": {"agree": 3, "disagree": 0}, "on_each_pair's_order": {"agree": 3, "disagree": 0}, "mean_difference": 29.5, "mean_absolute_difference_as_percent_of_the_mean_size": 18.5, "mean_absolute_difference_in_changes_between_members_as_percent_of_their_mean_size": 90.8}, "PBEsol against r²SCAN+rVV10": {"on_each_member's_sign": {"agree": 2, "disagree": 0}, "on_each_pair's_order": {"agree": 0, "disagree": 0, "too_close_to_tell": 1}, "mean_difference": 1.7, "mean_absolute_difference_as_percent_of_the_mean_size": 1.0, "mean_absolute_difference_in_changes_between_members_as_percent_of_their_mean_size": 32.0}, "LDA against r²SCAN+rVV10": {"on_each_member's_sign": {"agree": 2, "disagree": 0}, "on_each_pair's_order": {"agree": 0, "disagree": 1}, "mean_difference": -4.95, "mean_absolute_difference_as_percent_of_the_mean_size": 3.0, "mean_absolute_difference_in_changes_between_members_as_percent_of_their_mean_size": 380.0}}}, {"quantity": "the barrier on the lowest free path found, in meV per formula unit", "methods_and_checks": ["DFT, from structures that the learned potential PET-MAD proposed. Each semilocal functional has its own relaxations, and any other method is a single point on those of r²SCAN+rVV10. A film is a bulk cell, strained from its own composition's stress-free polar phase. A barrier is its top over the starting state, so it leaves out the larger climb from any lower structure on the way. On a free path the rows of atoms needn't reverse in step, so its barrier depends on the cell's size. The main method is r²SCAN+rVV10. The other methods have only the saddle that is highest in the main one. Barriers have no measured values. The nearest checks against measurements follow, for r²SCAN+rVV10. The steepest slope of a uniform reversal's energy against its polarisation, on the route where it's least, against the coercive fields along c of (111) HfO2 films with Ce, Y or Zr: 7.7 times as large on 5 values (mark 50%). This missed our marks. Films switch by nuclei and moving walls."], "members": [{"member": "-2%", "r²SCAN+rVV10": 43.5, "r²SCAN": 43.0, "PBEsol": 40.8, "LDA": 45.3, "HSE06": 45.1}, {"member": "0%", "r²SCAN+rVV10": 43.1, "r²SCAN": 43.4, "PBEsol": 40.5, "LDA": 43.6, "HSE06": 45.2}, {"member": "2%", "note": "Its own record lists a doubt. In PET-MAD the free path passes through a structure 62 meV per formula unit below both polar states. The barrier that is given counts from the start, and the climb out of that structure is larger. On the free path HSE06 has only a point at the r²SCAN+rVV10 top, and is much lower there. Its own top may lie elsewhere on that path and be higher.", "r²SCAN+rVV10": 17.2, "r²SCAN": 10.4, "PBEsol": 14.7, "LDA": 22.5, "HSE06": 8.6}], "agreement": {"margin": 2.0, "all methods": {"on_each_member's_sign": {"agree": 3, "disagree": 0}, "on_each_pair's_order": {"agree": 2, "disagree": 0, "too_close_to_tell": 1}}, "r²SCAN against r²SCAN+rVV10": {"on_each_member's_sign": {"agree": 3, "disagree": 0}, "on_each_pair's_order": {"agree": 2, "disagree": 0, "too_close_to_tell": 1}, "mean_difference": -2.33, "mean_absolute_difference_as_percent_of_the_mean_size": 7.3, "mean_absolute_difference_in_changes_between_members_as_percent_of_their_mean_size": 27.0}, "PBEsol against r²SCAN+rVV10": {"on_each_member's_sign": {"agree": 3, "disagree": 0}, "on_each_pair's_order": {"agree": 2, "disagree": 0, "too_close_to_tell": 1}, "mean_difference": -2.6, "mean_absolute_difference_as_percent_of_the_mean_size": 7.5, "mean_absolute_difference_in_changes_between_members_as_percent_of_their_mean_size": 0.8}, "LDA against r²SCAN+rVV10": {"on_each_member's_sign": {"agree": 3, "disagree": 0}, "on_each_pair's_order": {"agree": 2, "disagree": 0, "too_close_to_tell": 1}, "mean_difference": 2.53, "mean_absolute_difference_as_percent_of_the_mean_size": 7.3, "mean_absolute_difference_in_changes_between_members_as_percent_of_their_mean_size": 18.3}, "HSE06 against r²SCAN+rVV10": {"on_each_member's_sign": {"agree": 3, "disagree": 0}, "on_each_pair's_order": {"agree": 2, "disagree": 0, "too_close_to_tell": 1}, "mean_difference": -1.63, "mean_absolute_difference_as_percent_of_the_mean_size": 11.8, "mean_absolute_difference_in_changes_between_members_as_percent_of_their_mean_size": 40.7}}}, {"quantity": "the polarisation that reverses by the tetragonal structure, in μC/cm²", "methods_and_checks": ["DFT, from structures that the learned potential PET-MAD proposed. Each semilocal functional has its own relaxations, and any other method is a single point on those of r²SCAN+rVV10. A film is a bulk cell, strained from its own composition's stress-free polar phase. The nearest checks against measurements follow, for r²SCAN+rVV10. The polarisation by the tetragonal route, against spontaneous ones inferred from Y-doped HfO2 films: 12% off on 3 values (mark 20%). This met our marks. That polarisation, against √3 times the remanent one of (111) HfO2 films with Ce, Y or Zr: 2.1 times as large on 5 values (mark 20%); the changes are 46% off; 2 of 2 go the right way. This missed our marks. A remanent value counts only the part of a film that is polar and switches."], "members": [{"member": "-2%", "r²SCAN+rVV10": 54.0, "r²SCAN": 52.6, "PBEsol": 53.7, "LDA": 54.9}, {"member": "0%", "r²SCAN+rVV10": 48.8, "r²SCAN": 46.7, "PBEsol": 48.7, "LDA": 50.6}, {"member": "2%", "r²SCAN+rVV10": 42.0, "r²SCAN": 38.8, "PBEsol": 42.2, "LDA": 45.6}], "agreement": {"margin": 0.3, "all methods": {"on_each_member's_sign": {"agree": 3, "disagree": 0}, "on_each_pair's_order": {"agree": 3, "disagree": 0}}, "r²SCAN against r²SCAN+rVV10": {"on_each_member's_sign": {"agree": 3, "disagree": 0}, "on_each_pair's_order": {"agree": 3, "disagree": 0}, "mean_difference": -2.23, "mean_absolute_difference_as_percent_of_the_mean_size": 4.6, "mean_absolute_difference_in_changes_between_members_as_percent_of_their_mean_size": 15.0}, "PBEsol against r²SCAN+rVV10": {"on_each_member's_sign": {"agree": 3, "disagree": 0}, "on_each_pair's_order": {"agree": 3, "disagree": 0}, "mean_difference": -0.0667, "mean_absolute_difference_as_percent_of_the_mean_size": 0.4, "mean_absolute_difference_in_changes_between_members_as_percent_of_their_mean_size": 4.2}, "LDA against r²SCAN+rVV10": {"on_each_member's_sign": {"agree": 3, "disagree": 0}, "on_each_pair's_order": {"agree": 3, "disagree": 0}, "mean_difference": 2.1, "mean_absolute_difference_as_percent_of_the_mean_size": 4.4, "mean_absolute_difference_in_changes_between_members_as_percent_of_their_mean_size": 22.5}}}, {"quantity": "the polarisation that reverses across the cation planes, in μC/cm²", "methods_and_checks": ["DFT, from structures that the learned potential PET-MAD proposed. Each semilocal functional has its own relaxations, and any other method is a single point on those of r²SCAN+rVV10. A film is a bulk cell, strained from its own composition's stress-free polar phase. The nearest checks against measurements follow, for r²SCAN+rVV10. The polarisation by the tetragonal route, against spontaneous ones inferred from Y-doped HfO2 films: 12% off on 3 values (mark 20%). This met our marks. That polarisation, against √3 times the remanent one of (111) HfO2 films with Ce, Y or Zr: 2.1 times as large on 5 values (mark 20%); the changes are 46% off; 2 of 2 go the right way. This missed our marks. A remanent value counts only the part of a film that is polar and switches."], "members": [{"member": "-2%", "r²SCAN+rVV10": 71.1, "r²SCAN": 71.8, "PBEsol": 71.5, "LDA": 72.5}, {"member": "0%", "r²SCAN+rVV10": 71.4, "r²SCAN": 72.7, "PBEsol": 71.6, "LDA": 71.8}, {"member": "2%", "r²SCAN+rVV10": 73.5, "r²SCAN": 76.0, "PBEsol": 73.4, "LDA": 72.0}], "agreement": {"margin": 0.3, "all methods": {"on_each_member's_sign": {"agree": 3, "disagree": 0}, "on_each_pair's_order": {"agree": 0, "disagree": 2, "too_close_to_tell": 1}}, "r²SCAN against r²SCAN+rVV10": {"on_each_member's_sign": {"agree": 3, "disagree": 0}, "on_each_pair's_order": {"agree": 2, "disagree": 0, "too_close_to_tell": 1}, "mean_difference": 1.5, "mean_absolute_difference_as_percent_of_the_mean_size": 2.1, "mean_absolute_difference_in_changes_between_members_as_percent_of_their_mean_size": 75.0}, "PBEsol against r²SCAN+rVV10": {"on_each_member's_sign": {"agree": 3, "disagree": 0}, "on_each_pair's_order": {"agree": 2, "disagree": 0, "too_close_to_tell": 1}, "mean_difference": 0.167, "mean_absolute_difference_as_percent_of_the_mean_size": 0.3, "mean_absolute_difference_in_changes_between_members_as_percent_of_their_mean_size": 20.8}, "LDA against r²SCAN+rVV10": {"on_each_member's_sign": {"agree": 3, "disagree": 0}, "on_each_pair's_order": {"agree": 0, "disagree": 1, "too_close_to_tell": 2}, "mean_difference": 0.1, "mean_absolute_difference_as_percent_of_the_mean_size": 1.5, "mean_absolute_difference_in_changes_between_members_as_percent_of_their_mean_size": 120.8}}}]}